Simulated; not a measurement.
{"material": "amorphous Ta₇₃Ti₁₇Si₁₀ oxide", "nominal_atomic_percent": {"O": 70.28, "Si": 2.97, "Ta": 21.69, "Ti": 5.05}, "how_its_cells_were_made": "The learned potential PET-MAD-S 1.6 cooled 6 melts of about 101 atoms (starting temperature 4000 to 4500 K) at 88 to 99 K/ps, with its pressure corrected to DFT's, to 45% of their starting temperature, and then to 300 K in a few ps. VASP, in r²SCAN+rVV10 without spin, then relaxed each glass's atoms and volume at 0 K. Springs kept the hot anions from pairing. So fast a quench leaves more disorder than a real glass has, and the composition may really crystallise or unmix.", "cell": "Number 3 of 6. One cell's values scatter about the glass's.", "atoms_in_the_cell": {"O": 71, "Si": 3, "Ta": 22, "Ti": 5}, "structure": {"method": "A learned potential's quench, last relaxed in r²SCAN+rVV10 by our DFT code.", "cubic_cell_side_angstrom": 11.246, "positions_angstrom": {"O": [[5.31, 6.11, 4.86], [11.03, 1.06, 3.54], [7.89, 2.36, 3.47], [0.45, 3.93, 7.69], [6.17, 1.26, 0.12], [2.55, 7.8, 8.64], [9.41, 8.32, 1.35], [0.26, 1.96, 10.25], [8.28, 4.14, 1.34], [9.68, 0.05, 7.44], [10.74, 9.51, 3.21], [8.85, 5.95, 9.13], [9.18, 6.23, 2.9], [1.65, 8.07, 5.69], [6.25, 8.46, 1.12], [6.74, 9.62, 6.12], [0.62, 7.15, 3.27], [2.77, 5.68, 6.09], [4.72, 5.8, 1.18], [10.44, 4.5, 11.22], [6.91, 4.39, 7.78], [0.71, 8.49, 0.78], [1.39, 1.26, 7.93], [6.06, 3.93, 3.2], [0.91, 10.81, 5.33], [4.89, 10.18, 10.83], [5.32, 7.73, 10.02], [4.62, 1.96, 3.82], [7.39, 9.85, 10.0], [1.81, 3.84, 10.62], [5.09, 3.54, 5.88], [0.7, 5.12, 4.89], [9.76, 3.9, 4.05], [2.2, 9.28, 3.02], [8.97, 8.67, 8.1], [9.92, 7.6, 5.49], [7.91, 6.35, 0.15], [7.83, 0.75, 9.0], [10.83, 2.09, 6.01], [4.35, 3.23, 0.12], [1.5, 2.81, 2.04], [3.12, 3.37, 8.19], [8.67, 11.18, 4.25], [8.95, 3.29, 9.22], [0.69, 11.04, 1.46], [6.83, 3.81, 10.49], [8.05, 8.54, 3.53], [10.22, 10.22, 10.33], [6.22, 0.61, 4.85], [10.04, 2.25, 1.45], [9.57, 5.08, 6.61], [9.17, 11.07, 1.63], [3.59, 8.26, 0.79], [3.54, 4.2, 2.95], [3.22, 6.74, 3.37], [7.42, 4.4, 5.12], [4.78, 8.41, 7.32], [2.42, 3.04, 5.28], [7.42, 2.16, 6.48], [3.58, 5.74, 9.86], [4.2, 10.47, 5.73], [1.98, 5.91, 1.1], [5.62, 10.11, 3.26], [11.11, 7.02, 7.88], [6.83, 6.14, 2.73], [2.72, 0.59, 3.45], [5.64, 2.08, 9.14], [4.79, 5.61, 7.52], [0.59, 9.92, 7.82], [5.38, 10.85, 8.1], [7.43, 6.84, 6.7]], "Si": [[4.99, 8.65, 0.1], [5.26, 9.86, 6.83], [5.7, 2.68, 10.73]], "Ta": [[6.42, 2.56, 4.78], [7.74, 7.44, 1.61], [4.94, 5.55, 3.1], [6.12, 0.02, 9.84], [3.32, 4.91, 0.2], [8.11, 4.48, 3.13], [10.06, 7.75, 3.7], [8.97, 10.31, 8.95], [2.05, 7.74, 1.8], [10.72, 4.0, 5.68], [0.15, 0.45, 6.79], [9.16, 6.78, 7.51], [8.63, 4.66, 10.63], [0.22, 2.99, 0.56], [1.38, 2.95, 8.86], [7.39, 2.71, 8.28], [7.24, 10.08, 4.35], [10.51, 9.91, 0.95], [2.76, 2.61, 3.52], [1.16, 8.24, 7.47], [1.04, 10.75, 3.38], [4.3, 7.07, 8.59]], "Ti": [[6.37, 5.45, 6.27], [9.39, 1.18, 2.89], [4.52, 0.03, 4.13], [3.51, 4.12, 6.6], [1.93, 6.53, 4.71]]}}, "density": {"method": "The volume that VASP's r²SCAN+rVV10 gave after the learned potential's quench.", "known_error": "It was 4% from the measured density (root mean square) in 45 oxide glasses and dense films.", "g_per_cm3": 6.35}, "thermal_conductivity": {"method": "Calculated by the harmonic theory of Allen and Feldman, in r²SCAN+rVV10 without spin, by our plane-wave PAW DFT code. That relaxed the cell's atoms again at its volume, to 0.003 eV/Å, and found its force constants by perturbation theory, at 500 eV and Γ. They were interpolated to 4×4×4 wavevectors, with the long-ranged forces of the Born charges. A mode's diffusivity sums its couplings to the others by the heat flux, and we gave that sum's delta function a Gaussian's standard deviation of 1.1 meV, which is four spacings of the lower half of the modes. The modes have Bose–Einstein statistics, and the structure is frozen at every temperature. Anharmonicity, the long free paths of sound waves, any electrons' heat and a film's interfaces are left out.", "known_error": "It usually reads low, and it failed its check on films. For about 55 bulk oxide glasses at room temperature, it gave a median 0.8 of the measured value, and 0.65 to 1.1 for eight in ten. About a quarter of those were measured as diffusivities, which we multiplied by our own heat capacities. For 19 oxide and nitride films the median was 0.8 too, but that range was 0.5 to 1.6, and it predicted the changes between one laboratory's films no better than assuming none. In–Zn and In–Ga–Zn oxides read 0.45 to 0.75, and no oxide of Hf or Zr could be checked. Other temperatures are nearly unchecked, and the cold values can be much lower still, as Si₃N₄'s was at 100 K.", "cautions": ["Some of these results are doubtful; see the notes after them."], "at_300_k_w_per_m_k": 0.65, "along_x_y_and_z_at_300_k_w_per_m_k": [0.664, 0.672, 0.613], "by_temperature_w_per_m_k": {"100 K": 0.343, "150 K": 0.459, "200 K": 0.541, "250 K": 0.603, "300 K": 0.65, "400 K": 0.713, "500 K": 0.751, "600 K": 0.775}, "notes_on_the_results": {"cautions": ["In this cell, some interpolated modes away from Γ are imaginary, and are left out."]}}, "dielectric_response": {"method": "Perturbation theory in r²SCAN+rVV10 by our DFT code, on a shifted 2×2×2 mesh, with the ions' part from the harmonic modes at Γ. One soft mode can dominate that part in a cell.", "known_error": "These weren't themselves checked against measurements. In 356 oxide cells both constants were a median 2% above those of a method in VASP, whose static constant erred by about 25% against measured oxides. That one was 1.6 to 1.8 times too high for five of nine films with much La or Zr, and only 0.4 to 0.6 of the four highest measured constants, those of Nb₂O₅, SrTa₂O₆, LaLuO₃ and a bismuth borate.", "electronic_dielectric_constant": 4.07, "static_dielectric_constant": 20.4, "mean_born_charges_e": {"O": -2.41, "Si": 4.05, "Ta": 6.11, "Ti": 4.93}}, "run_times": ["r²SCAN+rVV10 relaxation, perturbation theory with a field and Allen–Feldman sums in our DFT code (101 atoms): 618 s on 16 vCPUs (AMD EPYC)."]}